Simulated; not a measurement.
{"series": "Ions by the loss of NMe2 from Ti(NMe2)X2, in the gas", "what_changes": "the ligand X", "about": "These values are gathered from the members' own records, and the series may have further members that aren't given here. A pair of members is compared in the methods that have both. The methods disagree on it if two put it in opposite orders, each by more than any stated margin, and it's otherwise too close to tell if one is within that margin. Signs are counted likewise. A percentage is null where the mean size is within the margin. Agreement between methods doesn't show that they're right.", "quantities": [{"quantity": "the threshold at 0 K of dissociative attachment, with the electron on what is lost, in eV", "methods_and_checks": ["A threshold is the least energy that an electron has to bring for the parts at rest, with no barrier or resonance calculated, and a negative one means that the step gives out energy. Single points in PySCF, in a triple-zeta basis with diffuse functions (quadruple zeta for CCSD(T)), on ωB97X-D3(BJ) structures, with a shared spin–orbit shift and, unless the value is vertical, zero-point energy. A member may never have been made. Each ion has the lowest form that any start reached. Other isomers weren't searched for, and may lie lower. Thresholds of attachment aren't checked against measurements."], "members": [{"member": "e⁻ + TiF2(NMe2) → TiF2 + NMe2⁻ (X = F)", "ωB97M-V": 3.12, "PBE0-D3(BJ)": 3.18, "r²SCAN-D4": 3.26, "B2GP-PLYP-D3(BJ)": 3.25, "CCSD(T)": 3.4}, {"member": "e⁻ + TiCl2(NMe2) → TiCl2 + NMe2⁻ (X = Cl)", "ωB97M-V": 2.88, "PBE0-D3(BJ)": 2.99, "r²SCAN-D4": 3.1, "B2GP-PLYP-D3(BJ)": 3.07, "CCSD(T)": 3.2}, {"member": "e⁻ + Ti(NH2)2(NMe2) → Ti(NH2)2 + NMe2⁻ (X = NH2, amido)", "ωB97M-V": 3.07, "PBE0-D3(BJ)": 3.09, "r²SCAN-D4": 3.11, "B2GP-PLYP-D3(BJ)": 3.2, "CCSD(T)": 3.35}, {"member": "e⁻ + Ti(NMe2)(OH)2 → Ti(OH)2 + NMe2⁻ (X = OH, hydroxo)", "ωB97M-V": 3.0, "PBE0-D3(BJ)": 3.03, "r²SCAN-D4": 3.1, "B2GP-PLYP-D3(BJ)": 3.08, "CCSD(T)": 3.24}], "agreement": {"margin": 0.05, "all methods": {"on_each_member's_sign": {"agree": 4, "disagree": 0}, "on_each_pair's_order": {"agree": 2, "disagree": 0, "too_close_to_tell": 4}}, "PBE0-D3(BJ) against ωB97M-V": {"on_each_member's_sign": {"agree": 4, "disagree": 0}, "on_each_pair's_order": {"agree": 4, "disagree": 0, "too_close_to_tell": 2}, "mean_difference": 0.055, "mean_absolute_difference_as_percent_of_the_mean_size": 1.8, "mean_absolute_difference_in_changes_between_members_as_percent_of_their_mean_size": 38.0}, "r²SCAN-D4 against ωB97M-V": {"on_each_member's_sign": {"agree": 4, "disagree": 0}, "on_each_pair's_order": {"agree": 2, "disagree": 0, "too_close_to_tell": 4}, "mean_difference": 0.125, "mean_absolute_difference_as_percent_of_the_mean_size": 4.1, "mean_absolute_difference_in_changes_between_members_as_percent_of_their_mean_size": 73.4}, "B2GP-PLYP-D3(BJ) against ωB97M-V": {"on_each_member's_sign": {"agree": 4, "disagree": 0}, "on_each_pair's_order": {"agree": 4, "disagree": 0, "too_close_to_tell": 2}, "mean_difference": 0.133, "mean_absolute_difference_as_percent_of_the_mean_size": 4.4, "mean_absolute_difference_in_changes_between_members_as_percent_of_their_mean_size": 41.8}, "CCSD(T) against ωB97M-V": {"on_each_member's_sign": {"agree": 4, "disagree": 0}, "on_each_pair's_order": {"agree": 4, "disagree": 0, "too_close_to_tell": 2}, "mean_difference": 0.28, "mean_absolute_difference_as_percent_of_the_mean_size": 9.3, "mean_absolute_difference_in_changes_between_members_as_percent_of_their_mean_size": 30.4}}}, {"quantity": "the threshold at 0 K of dissociative ionisation, in eV", "methods_and_checks": ["A threshold is the least energy that an electron has to bring for the parts at rest, with no barrier or resonance calculated, and a negative one means that the step gives out energy. Single points in PySCF, in a triple-zeta basis with diffuse functions (quadruple zeta for CCSD(T)), on ωB97X-D3(BJ) structures, with a shared spin–orbit shift and, unless the value is vertical, zero-point energy. A member may never have been made. Each ion has the lowest form that any start reached. Other isomers weren't searched for, and may lie lower. The check that follows covers only the members that are marked as within it. On 16 measured thresholds of dissociative ionisation (of halomethanes, three hydrides and three carbonyls), ωB97M-V is off by a mean of 0.25 eV (2.1%), which passes the limit of 3% that was set beforehand, as do its trends."], "members": [{"member": "e⁻ + TiF2(NMe2) → TiF2⁺ + NMe2 + 2 e⁻ (X = F)", "note": "ωB97M-V is 0.36 eV from CCSD(T) for this value, so the main value is unsure.", "ωB97M-V": 11.43, "PBE0-D3(BJ)": 11.47, "r²SCAN-D4": 11.53, "B2GP-PLYP-D3(BJ)": 11.61, "CCSD(T)": 11.79}, {"member": "e⁻ + Ti(NH2)2(NMe2) → Ti(NH2)2⁺ + NMe2 + 2 e⁻ (X = NH2, amido)", "note": "ωB97M-V is 0.39 eV from CCSD(T) for this value, so the main value is unsure.", "ωB97M-V": 9.86, "PBE0-D3(BJ)": 9.83, "r²SCAN-D4": 9.87, "B2GP-PLYP-D3(BJ)": 10.01, "CCSD(T)": 10.25}], "agreement": {"margin": 0.05, "all methods": {"on_each_member's_sign": {"agree": 2, "disagree": 0}, "on_each_pair's_order": {"agree": 1, "disagree": 0}}, "PBE0-D3(BJ) against ωB97M-V": {"on_each_member's_sign": {"agree": 2, "disagree": 0}, "on_each_pair's_order": {"agree": 1, "disagree": 0}, "mean_difference": 0.005, "mean_absolute_difference_as_percent_of_the_mean_size": 0.3, "mean_absolute_difference_in_changes_between_members_as_percent_of_their_mean_size": 4.5}, "r²SCAN-D4 against ωB97M-V": {"on_each_member's_sign": {"agree": 2, "disagree": 0}, "on_each_pair's_order": {"agree": 1, "disagree": 0}, "mean_difference": 0.055, "mean_absolute_difference_as_percent_of_the_mean_size": 0.5, "mean_absolute_difference_in_changes_between_members_as_percent_of_their_mean_size": 5.7}, "B2GP-PLYP-D3(BJ) against ωB97M-V": {"on_each_member's_sign": {"agree": 2, "disagree": 0}, "on_each_pair's_order": {"agree": 1, "disagree": 0}, "mean_difference": 0.165, "mean_absolute_difference_as_percent_of_the_mean_size": 1.6, "mean_absolute_difference_in_changes_between_members_as_percent_of_their_mean_size": 1.9}, "CCSD(T) against ωB97M-V": {"on_each_member's_sign": {"agree": 2, "disagree": 0}, "on_each_pair's_order": {"agree": 1, "disagree": 0}, "mean_difference": 0.375, "mean_absolute_difference_as_percent_of_the_mean_size": 3.5, "mean_absolute_difference_in_changes_between_members_as_percent_of_their_mean_size": 1.9}}}, {"quantity": "the threshold at 0 K of dissociative attachment, with the electron on what remains, in eV", "methods_and_checks": ["A threshold is the least energy that an electron has to bring for the parts at rest, with no barrier or resonance calculated, and a negative one means that the step gives out energy. Single points in PySCF, in a triple-zeta basis with diffuse functions (quadruple zeta for CCSD(T)), on ωB97X-D3(BJ) structures, with a shared spin–orbit shift and, unless the value is vertical, zero-point energy. A member may never have been made. Each ion has the lowest form that any start reached. Other isomers weren't searched for, and may lie lower. Thresholds of attachment aren't checked against measurements."], "members": [{"member": "e⁻ + TiF2(NMe2) → TiF2⁻ + NMe2 (X = F)", "ωB97M-V": 2.52, "PBE0-D3(BJ)": 2.74, "r²SCAN-D4": 2.83, "B2GP-PLYP-D3(BJ)": 2.73, "CCSD(T)": 2.81}, {"member": "e⁻ + Ti(NH2)2(NMe2) → Ti(NH2)2⁻ + NMe2 (X = NH2, amido)", "note": "In the reference determinant of CCSD(T), Ti(NH2)2⁻ is a mixture of spins (⟨S²⟩ is 1.18, against 0.75 for a pure doublet), which makes CCSD(T) and B2GP-PLYP-D3(BJ) less sure.", "ωB97M-V": 3.11, "PBE0-D3(BJ)": 3.17, "r²SCAN-D4": 3.24, "B2GP-PLYP-D3(BJ)": 3.37, "CCSD(T)": 3.33}], "agreement": {"margin": 0.05, "all methods": {"on_each_member's_sign": {"agree": 2, "disagree": 0}, "on_each_pair's_order": {"agree": 1, "disagree": 0}}, "PBE0-D3(BJ) against ωB97M-V": {"on_each_member's_sign": {"agree": 2, "disagree": 0}, "on_each_pair's_order": {"agree": 1, "disagree": 0}, "mean_difference": 0.14, "mean_absolute_difference_as_percent_of_the_mean_size": 5.0, "mean_absolute_difference_in_changes_between_members_as_percent_of_their_mean_size": 27.1}, "r²SCAN-D4 against ωB97M-V": {"on_each_member's_sign": {"agree": 2, "disagree": 0}, "on_each_pair's_order": {"agree": 1, "disagree": 0}, "mean_difference": 0.22, "mean_absolute_difference_as_percent_of_the_mean_size": 7.8, "mean_absolute_difference_in_changes_between_members_as_percent_of_their_mean_size": 30.5}, "B2GP-PLYP-D3(BJ) against ωB97M-V": {"on_each_member's_sign": {"agree": 2, "disagree": 0}, "on_each_pair's_order": {"agree": 1, "disagree": 0}, "mean_difference": 0.235, "mean_absolute_difference_as_percent_of_the_mean_size": 8.3, "mean_absolute_difference_in_changes_between_members_as_percent_of_their_mean_size": 8.5}, "CCSD(T) against ωB97M-V": {"on_each_member's_sign": {"agree": 2, "disagree": 0}, "on_each_pair's_order": {"agree": 1, "disagree": 0}, "mean_difference": 0.255, "mean_absolute_difference_as_percent_of_the_mean_size": 9.1, "mean_absolute_difference_in_changes_between_members_as_percent_of_their_mean_size": 11.9}}}]}